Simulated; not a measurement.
{"formula": "Au2AgAl", "space_group": "P4/mmm", "property": "surface energy and work function", "of": {"face": "(1 0 0)", "termination": "half a plane of Au, with AgAl at 1.55 Å beneath it as cut"}, "method": {"name": "r²SCAN on a slab", "program": "dft", "known_error": "In our r²SCAN tests, work functions were 0.2 eV too low on average and up to 0.7 (37 faces of 16 crystals), and five elements' mean surface energies within 21% of measurement; compounds' are untested."}, "notes": ["The surface stress is rough: in our test on one face of a metal, it went from 0.8 to 1.9 N/m with the mesh and the thickness.", "The cut leaves half of one plane on each side, and a face that ends in a whole plane can have very different values.", "The slab is bare and stoichiometric. A learned potential (PET-OMat) chose its cut and starting positions, from which r²SCAN relaxed it. A reconstruction may have been missed, and no other thickness was tried.", "The values leave out spin–orbit coupling."], "caution": "The crystal's structure or ground state is in some doubt; see the notes after the results.", "structure": {"cell": {"a": 3.107, "c": 6.908}, "sites": [["Au", "2g", 0, 0, 0.2786], ["Ag", "1c", 0.5, 0.5, 0], ["Al", "1d", 0.5, 0.5, 0.5]], "relaxed_in": "r²SCAN", "starting_structure": "a calculated one from the Alexandria database", "slab": {"atoms": 40, "thickness_A": 15.5, "surface_cell": {"a": 3.11, "b": 13.82, "gamma": 90.0}}}, "values": {"surface_energy_J_per_m2": 1.08, "work_function_eV": 4.67, "tensile_surface_stress_averaged_over_directions_N_per_m": 1.7, "outer_atoms_move_out_from_slab_middle_A": {"Au": -0.04}}, "ground_state": {"method": "r²SCAN", "program": "dft", "energy_above_hull_meV_per_atom": 13, "magnetic_order": "none"}, "notes_on_the_results": {"notes": ["The cut breaks 18.6 Au–Ag (2.92 Å), 18.6 Au–Al (2.68 Å), 14.0 Au–Au (3.06 to 3.11 Å), 4.7 Ag–Ag (3.11 Å) and 4.7 Al–Al (3.11 Å) bonds per nm², for the two new faces together.", "The remaining notes are on the crystal's structure and ground state.", "Learned potentials relaxed some other structures of this formula and put them higher, and DFT didn't calculate them, so one may still be lower."]}, "run_times": {"this_property": ["The learned potential PET-OMat, first guess at the structure, which DFT may not use (4 atoms): 9 s on 4 vCPUs (AMD EPYC).", "The learned potential PET-OMat, screening and relaxations of candidate slabs, 3 runs (at most 112 atoms): from 23 s (1 face) to 2.7 min (14 faces) on 16 vCPUs (AMD EPYC), summing to 3.9 min.", "r²SCAN relaxation in a fixed cell, 3 runs (cell with vacuum): from 19 s (16 atoms, 72 k-points, 4 steps) to 68 s (40 atoms, 36 k-points, 5 steps) on 16 vCPUs (AMD EPYC), summing to 2.4 min.", "r²SCAN relaxation in a fixed cell (8 atoms, 144 k-points, cell with vacuum, 3 steps): 17 s on 4 vCPUs (AMD EPYC).", "r²SCAN single point, 4 runs: from 13 s (8 atoms, 1,620 k-points) to 66 s (40 atoms, 72 k-points, cell with vacuum) on 16 vCPUs (AMD EPYC), summing to 2.5 min.", "r²SCAN single point, 4 runs: from 14 s (4 atoms, 3,240 k-points) to 39 s (8 atoms, 1,512 k-points) on 4 vCPUs (AMD EPYC), summing to 1.8 min.", "Together these used 2.5 vCPU-hours.", "These runs were for 4 cuts of its faces together."]}}